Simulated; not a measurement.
{"material": "Be(0001) on MgO(110) (rock salt structure)", "family": "metal films on oxides and halides", "design": {"metal": "Be(0001)", "substrate": "MgO(110)"}, "interface": "Be(0001) on MgO(110) (rock salt structure)", "metal_structure": "hcp", "model": "A clean film on a clean face, at 0 K. It is strained to a common cell with at least six of its atoms to a layer, and never to a smaller one or a multiple of that, even where the two lattices match, so it usually meets the face at many different sites. The work of adhesion is the work to part them, or twice the metal's surface energy if that is less. The contact angle follows from it by the Young–Dupré equation.", "method": "r²SCAN+rVV10 with PAW at 450 eV, in the DFT code. The learned potential PET-MAD searched for the face's reconstruction and the film's placing, and DFT relaxed the lowest that it found, with the ceramic's lower half held and the film's outer layers rigid. There is no dipole correction. Each material's crystal and surface energy, and an insulator's band edges, were calculated once beforehand, and aren't among this design's timed runs.", "check_against_measurements": {"summary": "The work of adhesion was compared with published wetting, mostly read at second hand (Harding 1970, Ogino 1973, Li 1992, Gladkikh 2015, and others). Nearly all is of liquid drops, whose works were divided by 0.78, the median ratio of the liquids' measured tensions to the calculated surface energies. On 46 pairs, changes were 0.73 J/m² off, against 0.84 for predicting none, but changes of substrate alone were no better than predicting none, and Fe, Co and Ni on silica came out about 1 J/m² too low. So the least change is supported only for a change of metal. A single contact angle, fitted to all pairs, does better, at 0.60. Pairs that reacted in the laboratory were left out, though some are allowed here, such as Ti on MgO. The angle was not scored, and the height and the barrier are unchecked. Three pairs that were found later, on Y₂O₃ and BaTiO₃, were missed by 0.4 to 0.6 J/m², and leave those figures nearly as they are. Only 16 of the listed crystals were compared, so the rest are unchecked, as are films of Sb, Bi and compounds.", "properties": {"work of adhesion": {"bar": "missed, with an error in a change of 0.73 J/m² where at most 0.45 was allowed, and 73% of signs right where 80% were needed", "least_change_taken_as_resolved": "0.8 J/m²"}}, "failed": {"a work of adhesion's change between two substrates": "an error in a change of 0.68 J/m², against a bar of 0.45 and 0.60 for predicting no change"}}, "caution": "Some of these results are doubtful; see the notes after them.", "work_of_adhesion_J_per_m2": 1.89, "work_to_part_J_per_m2": 1.89, "work_to_part_before_sides_relax_J_per_m2": 3.35, "work_to_part_by_PET_MAD_J_per_m2": 1.4, "given_back_as_sides_relax_J_per_m2": {"film": 1.25, "ceramic": 0.21}, "contact_angle_degrees": 93, "metal_surface_energy_J_per_m2": 1.99, "ceramic_surface_energy_mean_of_both_faces_J_per_m2": 2.67, "first_layer_above_highest_ceramic_atom_angstrom": 2.17, "first_layer_to_nearest_ceramic_atom": {"Be–O": {"least_angstrom": 1.55, "mean_angstrom": 2.67, "film_atoms": 17, "film_atoms_near_the_least": 5, "near_means_within_angstrom": 0.35}, "Be–Mg": {"least_angstrom": 2.5, "mean_angstrom": 2.71, "film_atoms": 17, "film_atoms_near_the_least": 13, "near_means_within_angstrom": 0.35}}, "in_the_top_angstrom_of_a_cell_of_the_bare_face": "1 O and 1 Mg", "area_angstrom2": 74.7, "film_principal_strains": [0.014, -0.0207], "angle_as_laid_between_film_shortest_in_plane_bond_and_face_shortest_repeat_degrees": 19.5, "k_mesh": [4, 2, 1], "electron_barrier_with_HSE06_edges_eV": 2.76, "ceramic_HSE06_gap_on_its_mesh_eV": 6.61, "barrier_range_over_the_middle_atoms_eV": 0.34, "barrier_definition": "The bulk's HSE06 conduction edge, lined up on the electrostatic potential at the slab's middle atoms, less the slab's r²SCAN+rVV10 Fermi level. The range is the span of those atoms' line-ups. That span is between single sites of a thin, relaxed slab, and isn't the mean's error. In 173 test designs the innermost atoms alone moved the mean by at most about 0.25 eV.", "bulk_HSE06_and_r2SCAN_edges_seconds_on_16_CPUs": 3, "structure_relaxed_by_PET_MAD": {"cell_angstrom": [[5.933, 0.0, 0.0], [0.0, 12.586, 0.0], [0.0, 0.0, 26.219]], "elements": ["O", "O", "O", "O", "O", "O", "Mg", "Mg", "Mg", "Mg", "Mg", "Mg", "O", "O", "O", "O", "O", "O", "Mg", "Mg", "Mg", "Mg", "Mg", "Mg", "O", "O", "O", "O", "O", "O", "Mg", "Mg", "Mg", "Mg", "Mg", "Mg", "O", "O", "O", "O", "O", "O", "Mg", "Mg", "Mg", "Mg", "Mg", "Mg", "O", "O", "O", "O", "O", "O", "Mg", "Mg", "Mg", "Mg", "Mg", "Mg", "O", "O", "O", "O", "O", "O", "Mg", "Mg", "Mg", "Mg", "Mg", "Mg", "Be", "Be", "Be", "Be", "Be", "Be", "Be", "Be", "Be", "Be", "Be", "Be", "Be", "Be", "Be", "Be", "Be", "Be", "Be", "Be", "Be", "Be", "Be", "Be", "Be", "Be", "Be", "Be", "Be", "Be", "Be", "Be", "Be", "Be", "Be", "Be", "Be", "Be", "Be", "Be", "Be", "Be", "Be", "Be", "Be", "Be", "Be", "Be", "Be", "Be", "Be", "Be", "Be", "Be", "Be", "Be", "Be", "Be", "Be", "Be", "Be", "Be", "Be", "Be", "Be", "Be", "Be", "Be"], "positions_angstrom": [[5.93, 2.1, 5.5], [5.93, 6.295, 5.5], [5.93, 10.49, 5.5], [2.964, 2.1, 5.5], [2.964, 6.295, 5.5], [2.964, 10.49, 5.5], [5.93, 12.585, 5.569], [5.93, 4.195, 5.569], [5.93, 8.39, 5.569], [2.964, 12.585, 5.569], [2.964, 4.195, 5.569], [2.964, 8.39, 5.569], [1.481, 0.0, 6.916], [1.481, 4.196, 6.916], [1.481, 8.391, 6.916], [4.448, 0.0, 6.916], [4.448, 4.196, 6.916], [4.448, 8.391, 6.916], [1.482, 2.097, 6.87], [1.482, 6.293, 6.87], [1.482, 10.488, 6.87], [4.449, 2.097, 6.87], [4.449, 6.293, 6.87], [4.449, 10.488, 6.87], [0.0, 2.098, 8.44], [0.0, 6.293, 8.44], [0.0, 10.488, 8.44], [2.966, 2.098, 8.44], [2.966, 6.293, 8.44], [2.966, 10.488, 8.44], [0.0, 0.0, 8.44], [0.0, 4.195, 8.44], [0.0, 8.39, 8.44], [2.966, 0.0, 8.44], [2.966, 4.195, 8.44], [2.966, 8.39, 8.44], [1.493, -0.005, 9.913], [1.475, 4.2, 9.908], [1.49, 8.38, 9.924], [4.454, 0.001, 9.855], [4.434, 4.204, 9.918], [4.45, 8.393, 9.92], [1.485, 2.099, 9.877], [1.478, 6.288, 9.899], [1.492, 10.477, 9.894], [4.446, 2.093, 9.88], [4.447, 6.303, 9.895], [4.457, 10.495, 9.895], [5.938, 2.102, 11.392], [5.917, 6.28, 11.44], [5.968, 10.494, 11.432], [2.955, 2.118, 11.4], [2.952, 6.28, 11.47], [2.976, 10.478, 11.443], [5.963, 12.59, 11.395], [5.879, 4.176, 11.394], [5.943, 8.405, 11.421], [3.0, 12.591, 11.386], [2.931, 4.18, 11.433], [2.985, 8.403, 11.466], [1.574, 0.092, 12.861], [1.357, 4.228, 12.795], [1.468, 8.452, 12.845], [4.489, -0.03, 12.658], [4.393, 4.089, 12.873], [4.512, 8.33, 12.815], [1.472, 2.15, 12.795], [1.465, 6.336, 12.872], [1.504, 10.585, 12.855], [4.461, 1.914, 12.82], [4.439, 6.2, 12.861], [4.474, 10.586, 12.869], [7.821, 12.894, 14.421], [5.711, 12.402, 15.268], [9.566, 11.646, 15.322], [8.244, 15.288, 15.305], [6.076, 14.741, 15.24], [9.919, 13.886, 15.331], [8.622, 17.654, 15.381], [6.903, 16.763, 14.314], [10.239, 16.381, 14.445], [8.835, 19.818, 15.32], [6.74, 19.066, 15.356], [10.589, 18.598, 15.383], [9.194, 22.079, 15.354], [7.253, 21.19, 14.423], [4.754, 20.766, 14.356], [7.435, 23.438, 15.398], [5.372, 22.788, 15.318], [8.694, 14.192, 17.156], [6.583, 13.469, 17.049], [10.404, 12.693, 17.096], [9.03, 16.386, 17.11], [6.938, 15.65, 17.101], [10.784, 14.925, 17.119], [9.386, 18.629, 17.146], [7.294, 17.894, 17.138], [5.204, 17.148, 16.99], [9.751, 20.817, 17.083], [7.622, 20.1, 17.124], [5.563, 19.346, 17.178], [10.078, 23.035, 17.132], [7.99, 22.321, 17.175], [5.914, 21.572, 17.091], [8.303, 11.956, 17.109], [6.221, 23.792, 17.129], [7.854, 13.162, 18.934], [5.76, 12.421, 18.934], [9.599, 11.681, 18.934], [8.203, 15.383, 18.934], [6.109, 14.642, 18.934], [9.948, 13.902, 18.934], [8.552, 17.604, 18.934], [6.458, 16.863, 18.934], [10.297, 16.123, 18.934], [8.901, 19.825, 18.934], [6.807, 19.084, 18.934], [10.646, 18.344, 18.934], [9.25, 22.046, 18.934], [7.156, 21.305, 18.934], [5.062, 20.565, 18.934], [7.505, 23.526, 18.934], [5.412, 22.786, 18.934], [8.669, 14.149, 20.719], [6.575, 13.408, 20.719], [10.414, 12.668, 20.719], [9.018, 16.37, 20.719], [6.924, 15.629, 20.719], [10.763, 14.889, 20.719], [9.367, 18.591, 20.719], [7.273, 17.85, 20.719], [5.179, 17.11, 20.719], [9.716, 20.812, 20.719], [7.622, 20.071, 20.719], [5.528, 19.331, 20.719], [10.065, 23.033, 20.719], [7.971, 22.292, 20.719], [5.877, 21.552, 20.719], [8.32, 11.928, 20.719], [6.226, 23.773, 20.719]]}, "structure_relaxed_by_DFT": {"cell_angstrom": [[5.933, 0.0, 0.0], [0.0, 12.586, 0.0], [0.0, 0.0, 26.219]], "elements": ["O", "O", "O", "O", "O", "O", "Mg", "Mg", "Mg", "Mg", "Mg", "Mg", "O", "O", "O", "O", "O", "O", "Mg", "Mg", "Mg", "Mg", "Mg", "Mg", "O", "O", "O", "O", "O", "O", "Mg", "Mg", "Mg", "Mg", "Mg", "Mg", "O", "O", "O", "O", "O", "O", "Mg", "Mg", "Mg", "Mg", "Mg", "Mg", "O", "O", "O", "O", "O", "O", "Mg", "Mg", "Mg", "Mg", "Mg", "Mg", "O", "O", "O", "O", "O", "O", "Mg", "Mg", "Mg", "Mg", "Mg", "Mg", "Be", "Be", "Be", "Be", "Be", "Be", "Be", "Be", "Be", "Be", "Be", "Be", "Be", "Be", "Be", "Be", "Be", "Be", "Be", "Be", "Be", "Be", "Be", "Be", "Be", "Be", "Be", "Be", "Be", "Be", "Be", "Be", "Be", "Be", "Be", "Be", "Be", "Be", "Be", "Be", "Be", "Be", "Be", "Be", "Be", "Be", "Be", "Be", "Be", "Be", "Be", "Be", "Be", "Be", "Be", "Be", "Be", "Be", "Be", "Be", "Be", "Be", "Be", "Be", "Be", "Be", "Be", "Be"], "positions_angstrom": [[5.93, 2.1, 5.5], [5.93, 6.295, 5.5], [5.93, 10.49, 5.5], [2.964, 2.1, 5.5], [2.964, 6.295, 5.5], [2.964, 10.49, 5.5], [5.93, 12.585, 5.569], [5.93, 4.195, 5.569], [5.93, 8.39, 5.569], [2.964, 12.585, 5.569], [2.964, 4.195, 5.569], [2.964, 8.39, 5.569], [1.481, 0.0, 6.916], [1.481, 4.196, 6.916], [1.481, 8.391, 6.916], [4.448, 0.0, 6.916], [4.448, 4.196, 6.916], [4.448, 8.391, 6.916], [1.482, 2.097, 6.87], [1.482, 6.293, 6.87], [1.482, 10.488, 6.87], [4.449, 2.097, 6.87], [4.449, 6.293, 6.87], [4.449, 10.488, 6.87], [0.0, 2.098, 8.44], [0.0, 6.293, 8.44], [0.0, 10.488, 8.44], [2.966, 2.098, 8.44], [2.966, 6.293, 8.44], [2.966, 10.488, 8.44], [0.0, 0.0, 8.44], [0.0, 4.195, 8.44], [0.0, 8.39, 8.44], [2.966, 0.0, 8.44], [2.966, 4.195, 8.44], [2.966, 8.39, 8.44], [1.492, -0.005, 9.907], [1.474, 4.2, 9.904], [1.487, 8.378, 9.922], [4.453, 0.0, 9.851], [4.434, 4.205, 9.915], [4.448, 8.391, 9.915], [1.483, 2.099, 9.875], [1.476, 6.288, 9.899], [1.49, 10.478, 9.893], [4.445, 2.092, 9.881], [4.444, 6.302, 9.894], [4.455, 10.496, 9.898], [5.937, 2.102, 11.382], [5.913, 6.279, 11.429], [5.964, 10.492, 11.422], [2.954, 2.118, 11.389], [2.95, 6.279, 11.463], [2.969, 10.477, 11.434], [5.962, 12.589, 11.388], [5.878, 4.176, 11.388], [5.937, 8.404, 11.411], [2.997, 12.588, 11.376], [2.93, 4.18, 11.423], [2.978, 8.404, 11.452], [1.569, 0.093, 12.839], [1.363, 4.226, 12.784], [1.459, 8.443, 12.84], [4.482, -0.03, 12.64], [4.395, 4.09, 12.86], [4.497, 8.338, 12.796], [1.474, 2.148, 12.777], [1.462, 6.331, 12.861], [1.495, 10.575, 12.84], [4.461, 1.912, 12.808], [4.439, 6.205, 12.844], [4.472, 10.594, 12.867], [7.799, 12.874, 14.396], [5.706, 12.396, 15.259], [9.549, 11.634, 15.312], [8.258, 15.288, 15.288], [6.094, 14.71, 15.224], [9.932, 13.891, 15.299], [8.63, 17.674, 15.372], [6.959, 16.757, 14.313], [10.206, 16.396, 14.416], [8.811, 19.814, 15.305], [6.746, 19.019, 15.343], [10.584, 18.647, 15.358], [9.192, 22.094, 15.335], [7.269, 21.158, 14.42], [4.708, 20.808, 14.328], [7.415, 23.425, 15.373], [5.362, 22.804, 15.307], [8.702, 14.2, 17.126], [6.585, 13.471, 17.033], [10.404, 12.696, 17.077], [9.051, 16.401, 17.094], [6.953, 15.656, 17.062], [10.786, 14.934, 17.091], [9.394, 18.644, 17.134], [7.323, 17.897, 17.13], [5.23, 17.166, 16.933], [9.752, 20.823, 17.058], [7.619, 20.117, 17.096], [5.581, 19.344, 17.16], [10.079, 23.033, 17.122], [7.995, 22.329, 17.152], [5.922, 21.587, 17.065], [8.303, 11.961, 17.089], [6.224, 23.796, 17.119], [7.857, 13.161, 18.916], [5.763, 12.421, 18.916], [9.602, 11.681, 18.916], [8.206, 15.382, 18.916], [6.112, 14.642, 18.916], [9.951, 13.902, 18.916], [8.555, 17.603, 18.916], [6.461, 16.863, 18.916], [10.3, 16.123, 18.916], [8.904, 19.824, 18.916], [6.81, 19.084, 18.916], [10.649, 18.344, 18.916], [9.253, 22.045, 18.916], [7.159, 21.305, 18.916], [5.065, 20.565, 18.916], [7.508, 23.526, 18.916], [5.414, 22.786, 18.916], [8.671, 14.148, 20.701], [6.577, 13.408, 20.701], [10.416, 12.668, 20.701], [9.02, 16.369, 20.701], [6.926, 15.629, 20.701], [10.765, 14.889, 20.701], [9.369, 18.59, 20.701], [7.275, 17.85, 20.701], [5.181, 17.11, 20.701], [9.718, 20.812, 20.701], [7.624, 20.071, 20.701], [5.53, 19.331, 20.701], [10.067, 23.032, 20.701], [7.973, 22.292, 20.701], [5.879, 21.552, 20.701], [8.322, 11.928, 20.701], [6.228, 23.773, 20.701]]}, "notes_on_the_results": {"warnings": ["The first layer has been pulled out of shape. For 4 of its 17 Be, the nearest atom of the film's other layers is 2.87 to 2.96 Å away, against 2.20 Å as it was laid. Parting the film just behind that layer wasn't calculated."]}, "run_times": ["search of a film's placings with PET-MAD (140 atoms): 142 s on 16 vCPUs (AMD EPYC).", "r²SCAN+rVV10 relaxation of a slab, 5 runs (68 to 140 atoms): 48 to 242 s each on 16 vCPUs (AMD EPYC).", "r²SCAN+rVV10 levels of a slab (140 atoms): 28 s on 16 vCPUs (AMD EPYC)."]}